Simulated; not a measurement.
{"formula": "KNpVO6", "space_group": "C2", "property": "magnetic ground state among collinear orders", "method": {"name": "r²SCAN", "program": "dft", "known_error": "On compounds of Ce, Yb and the actinides in our tests, it told rightly whether a magnet has a net moment or is an antiferromagnet in 29 of 41, and gave moments to 30 of 43 that have no magnetic order."}, "notes": ["The moments are spins alone, and a site's is that within a sphere whose radius is about 0.4 of its atom's shortest bond.", "A label such as O3 counts that element's sites, in the structure's order.", "The values with spin–orbit coupling rest on a further run, with no atom moved and the spins started along c. All the others leave it out. A small change in an actinide's spin doesn't show that the coupling matters little.", "A partly filled 5f shell has several states in r²SCAN, and a calculation can end in one that is up to 0.1 eV per atom above the lowest, with another gap and another ranking of the magnetic orders.", "The moments on neptunium are the spins alone, without the orbital moment, which opposes the spin and is usually as large or larger. The real moments on neptunium, and their order, may be quite different, or they may vanish.", "r²SCAN puts the filled 5f levels of neptunium too high and the empty ones too low, so the real gap may be much wider than r²SCAN's, as it was by 1.5 to 2 eV in our tests of three dioxides.", "With spin–orbit coupling a gap in r²SCAN is usually too narrow, so it needn't be nearer the real one than the gap without."], "caution": "Some of these results are doubtful; see the notes after them.", "structure": {"cell": {"a": 4.969, "b": 11.104, "c": 5.715, "beta": 96.64}, "sites": [["K", "2a", 0, 0, 0], ["Np", "2b", 0, 0.6973, 0.5], ["V", "2b", 0, 0.4177, 0.5], ["O", "4c", 0.1407, 0.5204, 0.3301], ["O", "4c", 0.2396, 0.8389, 0.3402], ["O", "4c", 0.2389, 0.1969, 0.2592]], "relaxed_in": "r²SCAN", "starting_structure": "a calculated one from the Alexandria database"}, "values": {"magnetic_order": "ferromagnetic", "kind_of_order_is_decided_in_this_method": false, "net_moment_μB_per_formula_unit": 1.0, "magnetisation_T": 0.074, "site_moments_μB": {"Np": 0.8, "O3": -0.04}, "with_spin_orbit": {"sizes_of_spin_moments_μB": {"Np": 0.74}, "net_spin_moment_μB_per_formula_unit": 0.93}, "without_it_on_the_same_k_points": {"sizes_of_spin_moments_μB": {"Np": 0.8}, "net_spin_moment_μB_per_formula_unit": 1.0}, "list_of_orders": [{"order": "spins opposed in all of the Np–Np pairs at 4.97 Å, all at 5.72 Å and half at 6.08 Å", "energy_meV_per_magnetic_atom": -0.1}, {"order": "spins opposed in all of the Np–Np pairs at 4.97 Å, none at 5.72 Å and half at 6.08 Å", "energy_meV_per_magnetic_atom": -0.1}, {"order": "spins opposed in none of the Np–Np pairs at 4.97 Å, all at 5.72 Å and none at 6.08 Å", "energy_meV_per_magnetic_atom": 0.0}, {"order": "parallel spins", "energy_meV_per_magnetic_atom": 0}]}, "ground_state": {"method": "r²SCAN", "program": "dft", "energy_above_hull_meV_per_atom": 7}, "notes_on_the_results": {"notes": ["By their coarse meshes of k-points, the list's energies can be several meV off.", "The lowest orders that were compared lie within 1 meV per magnetic atom of each other, so in this method the crystal would order only below about 10 K, if at all, unless other pairs of spins couple more strongly.", "The magnetic order is undecided, since the lowest states are too close to rank with confidence. One of them has opposed spins and no net moment, and the values are for another.", "No state is clearly lower than this one, of those found from seven collinear starts. The list's distances and energies, per Np, are from rougher runs with fewer k-points, on the structure relaxed from parallel spins. With the full k-points, and relaxed only where that promised a gain, the best other state lies 0.1 meV per Np lower. That is so slight that parallel spins are shown by convention. The gap depends on the order: in r²SCAN and on the same k-points, another state, with opposed spins and no net moment, has a gap that is 0.10 eV wider. The list leaves out further states, from +0.1 up."]}}